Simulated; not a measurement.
{"formula": "Y6RhS4", "space_group": "Cmcm", "property": "band gap", "method": {"name": "HSE06, without phonons or spin–orbit coupling", "program": "dft", "known_error": "In our tests HSE06 left no gap in two magnets that are measured to have one of about 1 eV or more."}, "notes": ["The calculation keeps the crystal's symmetry, so it could miss a gap that needs orbitals or charges to order, or atoms to pair."], "caution": "The crystal's structure or ground state is in some doubt; see the notes after the results.", "structure": {"cell": {"a": 3.839, "b": 12.903, "c": 20.159}, "sites": [["Y", "4a", 0, 0, 0], ["Y", "4c", 0, 0.1763, 0.25], ["Y", "8f", 0, 0.273, 0.5883], ["Y", "8f", 0, 0.4407, 0.1665], ["Rh", "4c", 0, 0.8309, 0.25], ["S", "8f", 0, 0.0856, 0.1236], ["S", "8f", 0, 0.36, 0.0384]], "relaxed_in": "r²SCAN", "starting_structure": "a guess, made by putting other elements into another crystal's structure, and relaxing or resizing it with learned potentials"}, "values": {"band_gap_eV": 0.0}, "ground_state": {"method": "r²SCAN", "program": "dft", "energy_above_hull_meV_per_atom": 0, "band_gap_eV": 0.0, "magnetic_order": "ferromagnetic", "kind_of_order_is_decided_in_this_method": false}, "notes_on_the_results": {"notes": ["Neither spin has a gap at the Fermi level in HSE06.", "The remaining notes are on the crystal's structure and ground state.", "The magnetic order is undecided, since no order with opposed spins was tried. DFT often gives a metal weak moments that the real one lacks, so this one's may not be real."]}, "run_times": {"this_property": ["HSE06 single point with band energies (22 atoms, 54 k-points, bands at 10 k-points, spin-polarised): 2.8 min on 32 vCPUs (AMD EPYC).", "PBEsol+U single point (22 atoms, 12 k-points, spin-polarised): 20 s on 4 vCPUs (AMD EPYC).", "HSE06 single point (22 atoms, 54 k-points, spin-polarised): 74 s on 32 vCPUs (AMD EPYC).", "Together these used 2.2 vCPU-hours."]}}